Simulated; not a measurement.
{"formula": "WFe2Ir", "space_group": "P4/mmm", "property": "magnetocrystalline anisotropy and orbital moments", "method": {"name": "r²SCAN with spin–orbit coupling, in the projected form, by second variation, summed by tetrahedra, without the spins' canting", "program": "dft", "known_error": "On 20 ferromagnetic metals in our tests, given their measured structures and orders, it had the measured easy direction for 16 and the anisotropy constant within a factor of two for 10, but another order can reverse its sign. r²SCAN has no unique form for spins that can tilt. On 60 random magnets with small cells, in the DFT code but with smearing, older PAW data and coarser k-meshes, the spin–orbit part in its multicollinear form, which we trust less, differed from the projected form's by a median of 21%, and had the other sign for 6."}, "notes": ["In the calculated order, spins are opposed in all of the Fe–Fe pairs at 2.72 Å and in none at 3.56 Å. The real crystal's pattern can be another.", "With so heavy an element, second variation can be a third off a self-consistent result.", "The anisotropy is for 0 K, and includes the dipolar energy. We haven't tested the orbital moments against measurements.", "The remaining notes are on the crystal's structure and ground state.", "r²SCAN puts the magnetic metals Cr, Fe and Co too low in energy beside many of their compounds, so one that has been made can seem unstable, most of all where that element is among its competing phases.", "r²SCAN can give a metal moments that are too large, or that the real one lacks, and can choose the wrong order."], "values": {"anisotropy_constant_MJ_per_m3": -14.6, "anisotropy_energy_meV_per_magnetic_atom": -2.4, "easy_plane_at_right_angles_to": "c", "direction_is_clear_of_the_k_point_error": true, "orbital_moments_μB": {"spins along c": {"Fe": 0.083}, "spins along a": {"Fe": 0.109}}}, "structure": {"cell": {"a": 3.846, "c": 3.558}, "sites": [["W", "1a", 0, 0, 0], ["Fe", "2e", 0, 0.5, 0.5], ["Ir", "1c", 0.5, 0.5, 0]], "relaxed_in": "r²SCAN", "starting_structure": "a calculated one from the Alexandria database"}, "ground_state": {"method": "r²SCAN", "program": "dft", "energy_above_hull_meV_per_atom": 144, "magnetic_order": "antiferromagnetic"}, "notes_on_the_results": {"notes": ["Spin–orbit coupling is added to the collinear state by second variation. In r²SCAN the spin moments within atomic spheres are Fe ±2.37 μB.", "The spins lie in the plane at right angles to c. Along c they cost 2.40 meV per magnetic atom more, so K = −14.61 MJ/m³, to within about 0.54 from the k-points and how they are summed.", "In meV per magnetic atom, the energy along a less that along c is made of −2.35 from spin–orbit coupling in second variation with smearing, −0.08 from removing the smearing and +0.04 from the dipolar fields between the atoms (without a sample's shape). Half the change in each element's spin–orbit energy is W −0.13, Fe −0.32, Ir −1.82. That splits what two elements cause together equally between them, and would add up to the first part if second order were exact.", "Orbital moments are means over a site's atoms, projected on orthogonalised (Löwdin) atomic orbitals, in second variation, and positive where parallel to the atom's spin.", "The dipolar part is summed over the spin density of the run without spin–orbit coupling. It leaves out each atom's field on itself, taking an atom to be all the points that lie nearest to it. With touching spheres as the atoms, it would be +0.03 meV per magnetic atom, in place of +0.04.", "In its projected form, r²SCAN sees the spin density only along the direction that is being tested, so a tilt of the spins away from that direction has no exchange field. Symmetry lets the spins cant when they lie along some of these directions. The projected form leaves out the energy of that canting, which can exceed the whole anisotropy, and reverse its sign.", "The finest k-mesh has 5,488 points. The directions' energies are summed on it by tetrahedra, which have no smearing but converge more slowly with the k-mesh. The density, the spin and orbital moments and the elements' shares have a Gaussian smearing of 0.1 eV. The PAW data and the cutoff, of 627 eV, are the defaults of the DFT code."]}, "run_times": {"this_property": ["r²SCAN single point (4 atoms, 686 k-points, spin-polarised): 11 s on 4 vCPUs (Intel Xeon).", "NumPy and SciPy, dipolar sum over the spin density: 1 s on 4 vCPUs (Intel Xeon).", "r²SCAN single point with force-theorem magnetic anisotropy, continued from the converged state (4 atoms, 686 k-points, 5,488-point k-mesh for the non-self-consistent bands, spin-polarised): 2.0 min on 4 vCPUs (Intel Xeon).", "Together these used 8.9 vCPU-minutes."]}}